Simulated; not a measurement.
{"formula": "Ag2ScGaSe4", "space_group": "I-4", "property": "electric field gradients and quadrupole couplings", "method": {"name": "r²SCAN+rVV10", "program": "dft", "known_error": "In our tests on 74 crystals, 83 quadrupole couplings of various elements lay typically 10% from the measured ones, and within 25% four times in five, though small ones can be far off."}, "notes": ["The gradients are for atoms at rest. Vzz is the tensor's principal value of largest size. A coupling is the size of eQVzz/h, for the isotope's tabulated quadrupole moment Q (Stone, IAEA, INDC(NDS)-0833, 2021). A site's number counts its element's sites in the structure's order.", "The remaining notes are on the crystal's structure and ground state.", "r²SCAN+rVV10 puts Cu's and Ag's filled d levels too high, so such a compound's gap is typically 0.6 to 1.1 eV too narrow, and can close."], "values": {"sites": {"Ag1": {"Vzz_1e21_V_per_m2": 0.5, "asymmetry": 0.0}, "Ag2": {"Vzz_1e21_V_per_m2": 3.74, "asymmetry": 0.0}, "Sc": {"Vzz_1e21_V_per_m2": -1.28, "asymmetry": 0.0, "isotope": "45Sc", "quadrupole_coupling_size_MHz": 6.82, "highest_NQR_line_MHz": 1.46}, "Ga": {"Vzz_1e21_V_per_m2": -0.3, "asymmetry": 0.0, "Vzz_axis": "along c", "isotope": "69Ga", "quadrupole_coupling_size_MHz": 1.26, "highest_NQR_line_MHz": 0.63}, "Se": {"Vzz_1e21_V_per_m2": 16.6, "asymmetry": 0.4}}}, "structure": {"cell": {"a": 5.967, "c": 11.615}, "sites": [["Ag", "2a", 0, 0, 0], ["Ag", "2c", 0, 0.5, 0.25], ["Sc", "2b", 0, 0, 0.5], ["Ga", "2d", 0, 0.5, 0.75], ["Se", "8g", 0.2278, 0.263, 0.63]], "relaxed_in": "r²SCAN+rVV10", "starting_structure": "a calculated one from the Alexandria database"}, "ground_state": {"method": "r²SCAN+rVV10", "program": "dft", "energy_above_hull_meV_per_atom": 101, "magnetic_order": "none"}, "notes_on_the_results": {"notes": ["By Löwdin's projections, Ga's p orbital along the axis of Vzz holds 0.59 electrons, and the two across it 0.58 each on average. These counts move charge from anions to cations, so they compare only between sites with like neighbours, and to about 0.03 electron. In our tests an imbalance of under 0.2 electron followed the gradient poorly."]}, "run_times": {"this_property": ["r²SCAN+rVV10 single point with electric field gradients (8 atoms, 200 k-points): 32 s on 4 vCPUs (AMD EPYC).", "r²SCAN+rVV10 single point (8 atoms, 200 k-points): 41 s on 4 vCPUs (AMD EPYC).", "Together these used 4.9 vCPU-minutes."]}}